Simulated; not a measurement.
{"formula": "LaMg9Pd3", "space_group": "C2/m", "property": "relaxed structure and formation energy", "method": {"name": "r²SCAN", "program": "dft", "known_error": "On alloys and other crystals with few anions or none in our tests, it missed measured formation enthalpies by 0.05 eV per atom and volumes by 1.5% on average. Its competing phases and elements may have used any of our builds. Put on one zero, their energies agreed within 0.13 meV per atom in nine of ten, but about one magnetic run in fifty ended in another state."}, "notes": ["A learned potential took the relaxation's first steps, and DFT finished it. No distortion of lower symmetry was looked for, except any that an order of spins or orbitals brings, so the crystal may be unstable against one.", "The hull is built from a list of measured and predicted phases of these elements, in the same method. Most of those were relaxed by a learned potential and then loosely by DFT, which in a few left the potential's cell as it was.", "In our tests the cohesive energies of 22 transition metals missed by 0.4 eV per atom on average, and a compound carries its elements' errors in proportion.", "The states at the Fermi level are averaged over about 0.1 eV.", "A label such as Mg1 counts that element's sites, in the structure's order.", "The formation energy is relative to double hcp La, hcp Mg and fcc Pd (ferromagnetic in r²SCAN, unlike the real metal; the moments lower that metal by about 10 meV per Pd atom).", "Our list of phases has no other structure of this formula, so none was compared."], "values": {"formation_energy_eV_per_atom": -0.385, "energy_above_hull_meV_per_atom": 44, "cohesive_energy_eV_per_atom": 2.82, "band_gap_eV": 0.0, "states_at_fermi_level_per_eV_per_atom": 0.49, "unenhanced_sommerfeld_coefficient_mJ_per_K2_per_mol_of_atoms": 1.15, "density_g_per_cm3": 4.22, "volume_Å3_per_atom": 20.49, "magnetic_order": "none", "dimensions_of_bonding": 3, "is_polar": false, "nearest_neighbours_Å": {"Mg–Pd": 2.76, "La–Mg": 3.36}, "neighbours": {"La": "14 Mg at 3.36 to 3.63 Å and 6 Pd (2 at 3.70 and 4 at 3.79 Å)", "Mg1": "2 Pd at 2.80 Å, 8 Mg (4 at 2.94 and 4 at 3.08 Å) and 2 La at 3.63 Å [icosahedron]", "Mg2": "3 Pd (1 at 2.76, 1 at 2.80 and 1 at 2.81 Å), 7 Mg at 2.90 to 3.23 Å and 2 La at 3.50 and 3.56 Å [distorted icosahedron]", "Mg3": "3 Pd (1 at 2.79, 1 at 2.84 and 1 at 3.12 Å), 9 Mg at 2.96 to 3.57 Å and 1 La at 3.36 Å", "Pd1": "10 Mg (2 at 2.80, 4 at 2.81 and 4 at 3.12 Å) and 2 La at 3.70 Å [icosahedron]", "Pd2": "8 Mg at 2.76 to 2.84 Å, 2 Pd at 2.80 Å and 2 La at 3.79 Å [icosahedron]"}, "lowest_mixture_of_other_formulas": [{"formula": "Mg26Pd7", "space_group": "Fm-3", "share_of_atoms": 0.597, "formation_energy_eV_per_atom": -0.366, "structure_is_by_analogy": true}, {"formula": "LaMg2Pd", "space_group": "Cmcm", "share_of_atoms": 0.308, "formation_energy_eV_per_atom": -0.54, "structure_is_from": "the Materials Project"}, {"formula": "Mg5Pd2", "space_group": "P6_3/mmc", "share_of_atoms": 0.095, "formation_energy_eV_per_atom": -0.468, "structure_is_from": "the Materials Project"}], "energy_above_that_mixture_meV_per_atom": 44}, "structure": {"cell": {"a": 5.591, "b": 14.08, "c": 7.256, "beta": 111.15}, "sites": [["La", "2a", 0, 0, 0], ["Mg", "2c", 0, 0, 0.5], ["Mg", "8j", 0.0932, 0.3866, 0.214], ["Mg", "8j", 0.1627, 0.1785, 0.3287], ["Pd", "2d", 0, 0.5, 0.5], ["Pd", "4e", 0.25, 0.25, 0]], "relaxed_in": "r²SCAN", "before_relaxation": {"source": "a calculated one from the Alexandria database", "space_group": "C2/m", "cell": {"a": 5.636, "b": 14.183, "c": 7.222, "beta": 110.65}, "sites": [["La", "2a", 0, 0, 0], ["Mg", "2c", 0, 0, 0.5], ["Mg", "8j", 0.0923, 0.3872, 0.215], ["Mg", "8j", 0.1575, 0.1783, 0.3282], ["Pd", "2d", 0, 0.5, 0.5], ["Pd", "4e", 0.25, 0.25, 0]]}}, "notes_on_the_results": {"notes": ["The relaxed crystal is itself among the listed phases, one from Alexandria.", "No lower state came from starting with parallel spins."]}, "run_times": {"relaxation_and_ground_state": ["The learned potential PET-MAD, first guess at the structure, which DFT may not use (13 atoms): 19 s on 4 vCPUs (AMD EPYC).", "r²SCAN single point, 2 runs (13 atoms): 14 s (160 k-points, light settings) and 24 s (45 k-points, spin-polarised) on 4 vCPUs (AMD EPYC).", "r²SCAN single point, 3 runs (13 atoms): from 10 s (160 k-points, spin-polarised, light settings) to 19 s (375 k-points) on 16 vCPUs (AMD EPYC), summing to 43 s.", "r²SCAN relaxation, 2 runs (13 atoms): 23 s (192 k-points, 5 steps) and 27 s (375 k-points, 4 steps) on 16 vCPUs (AMD EPYC).", "r²SCAN single point with band energies (13 atoms, 192 k-points, bands at 267 k-points): 26 s on 16 vCPUs (Intel Xeon).", "Together these used 36 vCPU-minutes."]}}